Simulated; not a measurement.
{"formula": "Zr4AuGa3", "space_group": "Pmm2", "property": "electric field gradients and quadrupole couplings", "method": {"name": "r²SCAN", "program": "dft", "known_error": "These runs use's own PAW data, which differ from the ground state's."}, "notes": ["The gradients are for atoms at rest. Vzz is the tensor's principal value of largest size. A coupling is the size of eQVzz/h, for the isotope's tabulated quadrupole moment Q (Stone, IAEA, INDC(NDS)-0833, 2021). A site's number counts its element's sites in the structure's order.", "Spin–orbit coupling is left out, which can move the gradients at and beside Au. In our tests it moved some heavy elements' by next to nothing, and Bi's in Bi₂Se₃ by over half."], "caution": "Some of these results are doubtful; see the notes after them.", "structure": {"cell": {"a": 3.89, "b": 3.895, "c": 10.377}, "sites": [["Zr", "1a", 0, 0, 0], ["Zr", "1b", 0, 0.5, 0.2812], ["Zr", "1c", 0.5, 0, 0.4893], ["Zr", "1d", 0.5, 0.5, 0.7866], ["Au", "1a", 0, 0, 0.7202], ["Ga", "1b", 0, 0.5, 0.5509], ["Ga", "1c", 0.5, 0, 0.2181], ["Ga", "1d", 0.5, 0.5, 0.0582]], "relaxed_in": "r²SCAN", "starting_structure": "a calculated one from the Alexandria database"}, "values": {"sites": {"Zr1": {"Vzz_1e21_V_per_m2": -2.46, "asymmetry": 0.03, "isotope": "91Zr", "quadrupole_coupling_size_MHz": 10.5, "highest_NQR_line_MHz": 3.14}, "Zr2": {"Vzz_1e21_V_per_m2": -2.25, "asymmetry": 0.24, "isotope": "91Zr", "quadrupole_coupling_size_MHz": 9.58, "highest_NQR_line_MHz": 2.84}, "Zr3": {"Vzz_1e21_V_per_m2": 1.03, "asymmetry": 0.35, "isotope": "91Zr", "quadrupole_coupling_size_MHz": 4.4, "highest_NQR_line_MHz": 1.29}, "Zr4": {"Vzz_1e21_V_per_m2": -2.43, "asymmetry": 0.2, "isotope": "91Zr", "quadrupole_coupling_size_MHz": 10.3, "highest_NQR_line_MHz": 3.07}, "Au": {"Vzz_1e21_V_per_m2": -14.1, "asymmetry": 0.23, "Vzz_axis": "along c (towards a neighbouring Zr)", "isotope": "197Au", "quadrupole_coupling_size_MHz": 187, "highest_NQR_line_MHz": 94.1}, "Ga1": {"Vzz_1e21_V_per_m2": 1.38, "asymmetry": 0.75, "isotope": "69Ga", "quadrupole_coupling_size_MHz": 5.71, "highest_NQR_line_MHz": 3.11}, "Ga2": {"Vzz_1e21_V_per_m2": 2.88, "asymmetry": 0.94, "isotope": "69Ga", "quadrupole_coupling_size_MHz": 11.9, "highest_NQR_line_MHz": 6.78}, "Ga3": {"Vzz_1e21_V_per_m2": 2.24, "asymmetry": 0.93, "isotope": "69Ga", "quadrupole_coupling_size_MHz": 9.26, "highest_NQR_line_MHz": 5.25}}}, "ground_state": {"method": "r²SCAN", "program": "dft", "energy_above_hull_meV_per_atom": 47, "magnetic_order": "none"}, "notes_on_the_results": {"notes": ["By Löwdin's projections in the DFT code, Au's d orbitals hold 9.43 electrons, and dxy + dx²−y² − (dxz + dyz)/2 − dz² is +0.02, with z along the axis of Vzz. These counts move charge from anions to cations, so they compare only between sites with like neighbours, and to about 0.03 electron. A positive imbalance makes Vzz more positive, but uneven p orbitals, which aren't counted, often outweigh it.", "The gradient at Au is less sure than the known error says. Those of linear gold(I) were 11 to 38% too small, and those of square-planar gold(III) up to 1.9 mm/s off, most of all where the measured one is near zero.", "At Zr1, Zr2, Zr3, Zr4, Ga1, Ga2 and Ga3, a coarser mesh of k-points may change the gradient by up to a quarter, or by 0.04 × 10²¹ V/m² where it is small.", "Where the asymmetry is near 1, Vzz's sign and axis say little."]}, "run_times": {"this_property": ["r²SCAN single point with electric field gradients (8 atoms, 2,496 k-points): 2.8 min on 4 vCPUs (Intel Xeon).", "r²SCAN single point with electric field gradients on a coarser k-mesh as a check (8 atoms, 1,152 k-points): 51 s on 4 vCPUs (Intel Xeon).", "r²SCAN single point (8 atoms, 616 k-points): 49 s on 4 vCPUs (AMD EPYC).", "Together these used 18 vCPU-minutes."]}}